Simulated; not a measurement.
{"formula": "Rb4La3PuO8", "space_group": "R-3m", "property": "band gap", "method": {"name": "HSE06, without phonons or spin–orbit coupling", "program": "dft", "known_error": "We have no test on such magnets, and in our tests on four magnetic dioxides of actinides HSE06 missed the measured gap by 0.3 eV on average."}, "notes": ["Whether the gap is direct is left open, since the calculated cell is nearly 4 copies of a smaller one, whose bands it folds together.", "Spin–orbit coupling, which is left out, splits a partly filled f shell, and may change this gap markedly.", "The remaining notes are on the crystal's structure and ground state.", "A partly filled 5f shell has several states in r²SCAN, and a calculation can end in one that is up to 0.1 eV per atom above the lowest, with another gap and another ranking of the magnetic orders.", "r²SCAN puts the filled 5f levels of plutonium too high and the empty ones too low, so the real gap may be much wider than r²SCAN's, as it was by 1.5 to 2 eV in our tests of three dioxides.", "r²SCAN can choose the wrong magnetic order, or give one to a crystal that really has none."], "caution": "The crystal's structure or ground state is in some doubt; see the notes after the results.", "structure": {"cell": {"a": 7.418, "c": 19.587}, "sites": [["Rb", "3a", 0, 0, 0], ["Rb", "9e", 0.5, 0, 0], ["La", "9d", 0.5, 0, 0.5], ["Pu", "3b", 0, 0, 0.5], ["O", "6c", 0, 0, 0.2275], ["O", "18h", 0.1634, 0.8366, 0.5605]], "relaxed_in": "r²SCAN", "starting_structure": "a calculated one from the Alexandria database"}, "values": {"band_gap_eV": 2.33, "gap_type": null, "least_direct_gap_eV": null, "band_gap_with_spin_orbit_eV": null}, "ground_state": {"method": "r²SCAN", "program": "dft", "energy_above_hull_meV_per_atom": 5, "band_gap_eV": 0.9, "band_gap_with_spin_orbit_eV": 0.67, "magnetic_order": "ferromagnetic", "kind_of_order_is_decided_in_this_method": false}, "notes_on_the_results": {"notes": ["HSE06 with spin–orbit coupling isn't set up here for magnets. The change that the coupling makes in r²SCAN would leave a gap of 2.10 eV, but what it does to this partly filled shell there needn't hold in HSE06.", "The remaining notes are on the crystal's structure and ground state.", "The ground state's moments on plutonium are the spins alone, without the orbital moments that spin–orbit coupling brings. The real moments on plutonium, and their order, may be quite different, or they may vanish.", "The magnetic order is undecided, since the lowest states are too close to rank with confidence. The spins lie 7.4 Å or more apart and hardly couple, so they would be paramagnetic at all but the lowest temperatures."]}, "run_times": {"this_property": ["HSE06 single point with band energies, 2 runs (16 atoms, 3×3×3 k-mesh, bands at 7 k-points, spin-polarised): 6.0 to 7.3 min each on 16 vCPUs (Intel Xeon).", "PBEsol+U single point, 2 runs (16 atoms, 2×2×2 k-mesh, spin-polarised): 22 to 35 s each on 4 vCPUs (Intel Xeon).", "PBEsol+U search for the lowest filling of the orbitals (16 atoms, 2×2×2 k-mesh, spin-polarised, light settings): 79 s on 4 vCPUs (Intel Xeon).", "Together these used 3.7 vCPU-hours."]}}